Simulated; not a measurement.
{"formula": "AgTaTeO6", "space_group": "P-31c", "property": "Seebeck coefficient against doping and temperature", "of": {"carriers": "holes"}, "method": {"name": "Boltzmann equation at a constant relaxation time, on HSE06's bands with spin–orbit coupling, as our own script fitted them to its levels and r²SCAN's", "program": "The DFT code and BoltzTraP2 26.3.1", "known_error": "In our only tests with gaps over 1 eV in r²SCAN, on three oxides and TiCoSb, whose gaps reach 2.2 eV, it fell short of all 14 measured coefficients, typically by a third. Our checks add no k-points between the lines that a note describes, so a value can occasionally be off by several times what they show, above all where many bands cross near an edge, as in a supercell."}, "notes": ["Each mass is that of one parabolic band with as many holes and the same conductivity or Seebeck coefficient.", "The values without an axis are for grains of all orientations side by side.", "While one sign of carrier conducts, the coefficient depends on how the relaxation time changes with energy, and not on its length. The second set of values has scattering in proportion to the density of states, which in doped crystals missed measurements by more, nearly always falling short, and sometimes had the wrong sign.", "Doping only moves the Fermi level in the static crystal's bands, which is crude at 10²¹ per cm³. Phonon drag and polarons are left out, and whether the crystal can be so doped or so heated isn't calculated.", "The remaining notes are on the crystal's structure and ground state.", "r²SCAN puts Cu's and Ag's filled d levels too high, so such a compound's gap is typically 0.8 to 1.5 eV too narrow, and can close."], "caution": "Some of these results are doubtful; see the notes after them.", "structure": {"cell": {"a": 5.292, "c": 10.195}, "sites": [["Ag", "2b", 0, 0, 0], ["Ta", "2c", "1/3", "2/3", 0.25], ["Te", "2d", "2/3", "1/3", 0.25], ["O", "12i", 0.0089, 0.3876, 0.6446]], "relaxed_in": "r²SCAN", "starting_structure": "a calculated one from the Alexandria database"}, "values": {"net_doping_per_cm3": [1e+18, 1e+19, 1e+20, 1e+21], "seebeck_coefficient_microvolt_per_K": {"300 K": [674, 476, 282, 122], "600 K": [771, 572, 375, 186], "900 K": [812, 614, 415, 220]}, "seebeck_coefficient_with_scattering_by_density_of_states_microvolt_per_K": {"300 K": [602, 404, 209, 43], "600 K": [705, 507, 310, 129], "900 K": [764, 566, 368, 178]}, "seebeck_coefficient_by_axis_microvolt_per_K": {"a": {"300 K": [671, 473, 280, 119], "600 K": [765, 567, 369, 179], "900 K": [804, 606, 407, 211]}, "c": {"300 K": [676, 479, 285, 124], "600 K": [778, 579, 382, 194], "900 K": [820, 622, 424, 229]}}, "conductivity_over_relaxation_time_1e18_per_ohm_m_s": {"300 K": [0.015, 0.15, 1.4, 11], "600 K": [0.0092, 0.092, 0.91, 8.0], "900 K": [0.0068, 0.068, 0.67, 6.2]}, "conductivity_over_relaxation_time_by_axis_1e18_per_ohm_m_s": {"a": {"300 K": [0.012, 0.12, 1.2, 9.1], "600 K": [0.0075, 0.075, 0.74, 6.4], "900 K": [0.0053, 0.053, 0.53, 4.8]}, "c": {"300 K": [0.019, 0.19, 1.9, 15], "600 K": [0.013, 0.13, 1.3, 11], "900 K": [0.0097, 0.097, 0.96, 8.9]}}, "fermi_level_below_the_valence_band_top_eV": {"300 K": [-0.14, -0.08, -0.02, 0.07], "600 K": [-0.35, -0.23, -0.11, 0.02], "900 K": [-0.58, -0.4, -0.22, -0.03]}, "conductivity_mass_in_electron_masses": {"300 K": [1.9, 1.9, 2.0, 2.5], "600 K": [3.0, 3.1, 3.1, 3.5], "900 K": [4.2, 4.2, 4.2, 4.6]}, "seebeck_mass_in_electron_masses": {"300 K": [4.0, 4.0, 4.1, 4.6], "600 K": [4.3, 4.3, 4.3, 4.2], "900 K": [3.9, 3.9, 3.9, 3.8]}, "highest_power_factor_over_relaxation_time_1e10_W_per_m_K2_s": {"300 K": 17, "600 K": 28, "900 K": 30}, "doping_at_that_power_factor_per_cm3": {"300 K": 6e+20, "600 K": 1e+21, "900 K": 1e+21}, "seebeck_coefficient_at_that_power_factor_microvolt_per_K": {"300 K": 148, "600 K": 186, "900 K": 220}, "gap_of_these_bands_eV": 2.26}, "ground_state": {"method": "r²SCAN", "program": "dft", "energy_above_hull_meV_per_atom": 36, "magnetic_order": "none"}, "notes_on_the_results": {"notes": ["The bands are r²SCAN's, corrected by a fit to HSE06's own levels at 38 k-points. Near the edges the fit misses a point that is left out of it by about 2 meV, on average.", "The bands have a gap of 2.26 eV, against a gap of 1.07 eV in r²SCAN with spin–orbit coupling.", "Within 0.3 eV of their top, the valence bands have maxima at M (3 valleys), at a point near k = (0.36, −0.18, 0.36) (6 valleys, 0.09 eV lower), at a point near k = (0.33, 0.33, 0.33) (2 valleys, 0.12 eV lower) and at Γ (one valley, 0.14 eV lower). Here k is in the reciprocal axes of the conventional cell. Valleys with a barrier of under 15 meV between them count as one. Where two bands cross, the interpolation can make the crossing look like a valley.", "The sums count the calculated bands' states within 1.2 eV of the band edges, with BoltzTraP2's limit on the Fermi function's argument (fd._FD_XMAX) set to 60. For the second set, our script finds the mean squared velocity at each energy in bins of 0.005 meV, on up to eight randomly shifted k-meshes.", "BoltzTraP2 interpolated the bands from 232 k-points that symmetry leaves distinct, and misses further points near the edges by about 3 meV. The crystal's lattice planes lie up to 10.2 Å apart, so each k-point near a band edge was put on a line of 16 across the zone, at right angles to those planes. As a check, the sums were repeated with lines of half as many, and with a Fourier series that is smoother from one line to the next, each time with other random shifts. That changes the given tables of Seebeck coefficients and conductivities by 5% or less, with a coefficient's size taken as at least 86 μV/K and at most 500.", "The highest power factor is sought among the dopings of 10¹⁷ to 10²¹ per cm³ that give the coefficient the carriers' own sign, and leave the Fermi level within 0.5 eV of the gap. At 600 and 900 K it is still rising at one of those limits."]}, "run_times": {"this_property": ["r²SCAN+SOC single point with band energies, 4 runs (18 atoms, 48 k-points): from 8 s (bands at 8 k-points) to 2.1 min (bands at 91 k-points) on 16 vCPUs, summing to 2.9 min.", "Gaussian-process model of a hybrid's correction to the bands, 3 runs: 1 to 2 s each on 4 vCPUs (AMD EPYC), summing to 5 s.", "HSE06+SOC single point with band energies, 5 runs (18 atoms, 32 k-points, bands at 6 k-points, light settings): 2.2 to 2.9 min each on 32 vCPUs (Intel Xeon), summing to 13 min.", "r²SCAN+SOC single point with band energies, 2 runs (18 atoms, 48 k-points): 60 s (bands at 76 k-points) and 66 s (bands at 77 k-points) on 16 vCPUs (Intel Xeon).", "BoltzTraP2, band interpolation and Boltzmann transport, 3 runs (18 atoms, 8 bands): from 14 s (128 irreducible k-points) to 16 s (232 irreducible k-points) on 4 vCPUs (AMD EPYC), summing to 45 s.", "BoltzTraP2, band interpolation and search for valleys (18 atoms, 8 bands, 85 irreducible k-points): 4 s on 4 vCPUs (AMD EPYC).", "Together these used 8.1 vCPU-hours."]}}